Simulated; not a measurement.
{"formula": "TiRu", "space_group": "Pm-3m", "property": "relaxed structure and ground state", "method": {"name": "rev-vdW-DF2", "program": "VASP 6.6.1", "in_general": "The crystal is relaxed with density functional theory in VASP, a plane-wave PAW code, using rev-vdW-DF2, a nonlocal van der Waals functional, with spin. DFT starts from a learned potential's guess (PET-MAD or PET-OMat) where that lies near the starting structure, and from the starting structure too where the guess goes far. A few collinear magnetic orders are tried wherever a moment survives, and the relaxation keeps the starting symmetry unless such an order lowers it. All this is at 0 K, for perfectly ordered crystals, without zero-point energy, spin–orbit coupling or a Hubbard U. VASP gives the energies, forces and stresses, and our own optimiser moves the atoms and the cell, with the stress corrected for the finite cutoff."}, "structure": {"cell": {"a": 3.063}, "sites": [["Ti", "1a", 0, 0, 0], ["Ru", "1b", 0.5, 0.5, 0.5]], "relaxed_in": "rev-vdW-DF2", "starting_structure": "a measured one from the Crystallography Open Database", "before_relaxation": {"space_group": "Pm-3m", "cell": {"a": 3.07}, "sites": [["Ti", "1a", 0, 0, 0], ["Ru", "1b", 0.5, 0.5, 0.5]]}}, "values": {"volume_Å3_per_atom": 14.36, "density_g_per_cm3": 8.61, "formation_energy_eV_per_atom": -0.758, "band_gap_eV": 0.0, "magnetic_order": "none"}, "measured": ["Measured at an unlisted temperature: a = 3.070 Å (Russian Metallurgy, page 155, 1973; COD 1537946). The relaxed volume is 0.7% smaller."], "notes_on_the_results": {"notes": ["Relaxed TiRu: space group Pm-3m, 2 atoms in the primitive cell, 14.36 Å³ per atom, 8.61 g/cm³", "Neighbours: Ti has 8 Ru at 2.65 Å and 6 Ti at 3.06 Å. Ru has 8 Ti at 2.65 Å and 6 Ru at 3.06 Å.", "Formation energy: −0.758 eV per atom, from ω-Ti (space group P6/mmm; rev-vdW-DF2 puts this form 11 meV per atom lower than hcp Ti) and hcp Ru (space group P6_3/mmc).", "Magnetism: no moments. No lower state came from starting with parallel spins.", "Band gap (rev-vdW-DF2): none, so it is a metal. Its electrons could fill whole bands, but these overlap the next by at least 1.60 eV. The density of states at the Fermi level, averaged over about 0.1 eV, is 0.26 per eV per atom."]}, "run_times": {"this_calculation": ["VASP, rev-vdW-DF2 single point, 3 runs (2 atoms, light settings): from 12 s (256 k-points, spin-polarised) to 17 s (1,372 k-points, spin-polarised) on 16 vCPUs, summing to 41 s.", "The learned potential PET-OMat, finite-difference Hessian to precondition DFT's relaxation, 2 runs (2 atoms): 13 to 14 s each on 4 vCPUs (AMD EPYC).", "VASP, rev-vdW-DF2 relaxation, 2 runs (2 atoms, 3 steps): 40 s (1,458 k-points) and 69 s (3,456 k-points) on 16 vCPUs (AMD EPYC).", "VASP, rev-vdW-DF2 single point with band energies (2 atoms, 1,458 k-points, bands at 140 k-points): 33 s on 16 vCPUs (AMD EPYC).", "Together these used 51 vCPU-minutes."]}}